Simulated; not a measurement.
{"formula": "ScPd4In3", "space_group": "I4/mmm", "property": "optical response and colour of a metal", "method": {"name": "r²SCAN", "program": "dft", "known_error": "In our tests on 21 metals, its reflectance near 633 nm missed the measured one by 4 percentage points in the median, but by 19 to 28 in copper, TiN and AuAl₂, and in an earlier test by 38 in VN."}, "notes": ["The spectrum is that of independent particles, without local fields or spin–orbit coupling. The free electrons' damping isn't calculated, but taken as 0.1 eV. The transitions between bands are smeared by 0.1 eV, and their lifetimes, which would smooth peaks and dips, are left out.", "A reflectance is a flat surface's at normal incidence, and the colour is that of its mirror reflection in daylight. They and ε are means over polarisations. The film is free-standing and has that mean ε, and the sunlight is AM1.5G. The sphere is far smaller than the wavelength, and a value for a range is a mean over photon energy.", "The lowest plasmon is taken as the first energy at which ε₁ rises through zero with an ε₂ under 2, or under 5 if that zero is sharp. The strongest peak of energy loss can lie far higher. Over 8 eV ε₁ often grazes zero, so the plasmon can be many eV wide, and another zero could have counted. Its energy hasn't been tested against measurement."], "structure": {"cell": {"a": 4.592, "c": 13.229}, "sites": [["Sc", "2a", 0, 0, 0], ["Pd", "8g", 0, 0.5, 0.125], ["In", "2b", 0, 0, 0.5], ["In", "4e", 0, 0, 0.2504]], "relaxed_in": "r²SCAN", "starting_structure": "a calculated one from the Alexandria database"}, "values": {"unscreened_plasma_energy_of_free_electrons_eV": 5.44, "least_unscreened_plasma_energy_over_polarisations_eV": 3.91, "polarisation_of_plasmon_and_onset": "across c", "lowest_plasmon_eV": 11.76, "interband_onset_eV": null, "reflectance_percent": {"450 nm": 47, "550 nm": 52, "633 nm": 51, "650 nm": 52}, "permittivity_at_633_nm": {"ε1": -3.0, "ε2": 15}, "interband_ε2": {"0.5 eV": 45, "0.75 eV": 31, "1 eV": 26, "1.25 eV": 24, "1.5 eV": 19, "2 eV": 14, "3 eV": 11, "5 eV": 8.2}, "plasmonic_quality_−ε1/ε2_at_633_nm": 0.2, "colour_CIELAB": {"L*": 77, "a*": -1, "b*": 4, "C*": 4}, "sunlight_absorbed_by_an_opaque_piece_percent": 39, "daylight_through_a_10_nm_film_percent": 30, "width_of_hyperbolic_range_eV": 0.0, "absorption_of_a_small_sphere_in_water_um2_per_um3": {"400 to 700 nm": 19, "700 to 1350 nm": 6.6}, "mean_interband_ε2_from_800_to_2500_nm": 28}, "ground_state": {"method": "r²SCAN", "program": "dft", "energy_above_hull_meV_per_atom": 0, "magnetic_order": "none"}, "notes_on_the_results": {"notes": ["The free electrons' plasma energy is 5.44 eV (6.1 across c and 3.9 along c). The plasmon is given for light polarised across c, where the crystal conducts best. That polarisation's ε₁ first rises through zero at 2.38 eV, but with an ε₂ of 11 that is too damped to count as a plasmon. The lowest zero that is sharp, or has little loss, is the plasmon at 11.76 eV.", "For light polarised across c, the ε₂ of the transitions between bands is already over 1 at 0.3 eV, the lowest energy that is looked at, so no onset is given. A clear window, in which it stays under 1 just above the plasmon, is looked for only where the plasmon lies under 5 eV.", "At 633 nm, by axis, ε is −0.37 + 11i across c and −8.2 + 21i along c. Depending on the polarisation, it reflects 45% across c and 63% along c, a contrast of 18 points.", "The absorption of a small sphere of it in water has no strong, clear peak between 0.5 and 5 eV, but rises to 54 μm² per μm³ by 5 eV. The sphere's plasmon needs ε₁ near −3.5 and a small ε₂.", "From 2.38 eV to 3.12 eV, ε₁ is negative for one polarisation and positive for another, and that is the widest of several such stretches. But to count as hyperbolic it has to be larger in size than ε₂ in both, and no such range is 0.05 eV wide. Within that stretch it comes nearest at 2.76 eV, where ε is 2.2 + 12i across c and −6.4 + 10i along c."]}, "run_times": {"this_property": ["r²SCAN single point with independent-particle optics (8 atoms, 512 k-points, 67 empty bands, k·p interpolation between the k-points): 14 min on 4 vCPUs (AMD EPYC)."]}}